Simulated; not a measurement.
{"formula": "Cr2OSe", "space_group": "P2_1/m", "property": "electric field gradients and quadrupole couplings", "method": {"name": "r²SCAN", "program": "dft", "known_error": "In our tests on 74 crystals, none a known magnet or with a U, 83 quadrupole couplings lay typically 10% from the measured ones, but small ones can be far off, and in four salts with nearly degenerate d orbitals Fe's Mössbauer splittings were mostly 1.6 to 3 times too large."}, "notes": ["The gradients are for atoms at rest. Vzz is the tensor's principal value of largest size. A coupling is the size of eQVzz/h, for the isotope's tabulated quadrupole moment Q (Stone, IAEA, INDC(NDS)-0833, 2021). A site's number counts its element's sites in the structure's order.", "The gradients are those of the magnetic state, whose order, uneven filling of the orbitals or slight distortion can give a site a gradient or an asymmetry that the structure's symmetry forbids. Where it makes a site's atoms differ, the largest is given. An NQR line leaves out the hyperfine field of that order, which would split it.", "The remaining notes are on the crystal's structure and ground state.", "r²SCAN can choose the wrong magnetic order, or give one to a crystal that really has none.", "r²SCAN puts the magnetic metals Cr, Fe and Co too low in energy beside many of their compounds, so this crystal's energy above the hull may be too high."], "caution": "The crystal's structure or ground state is in some doubt; see the notes after the results.", "values": {"sites": {"Cr1": {"Vzz_1e21_V_per_m2": -3.41, "asymmetry": 0.49, "isotope": "53Cr", "quadrupole_coupling_size_MHz": 12.4, "highest_NQR_line_MHz": 6.42}, "Cr2": {"Vzz_1e21_V_per_m2": -3.34, "asymmetry": 0.18, "isotope": "53Cr", "quadrupole_coupling_size_MHz": 12.1, "highest_NQR_line_MHz": 6.08}, "O": {"Vzz_1e21_V_per_m2": 1.08, "asymmetry": 0.52, "Vzz_axis": "at 83° to its shortest bond (to Cr)", "isotope": "17O", "quadrupole_coupling_size_MHz": 0.667, "highest_NQR_line_MHz": 0.191}, "Se": {"Vzz_1e21_V_per_m2": -5.52, "asymmetry": 0.4}}}, "structure": {"cell": {"a": 3.355, "b": 6.203, "c": 6.087, "beta": 104.39}, "sites": [["Cr", "2a", 0, 0, 0], ["Cr", "2e", 0.3191, 0.25, 0.5908], ["O", "2e", 0.9178, 0.25, 0.7922], ["Se", "2e", 0.6737, 0.25, 0.2616]], "relaxed_in": "r²SCAN", "starting_structure": "a calculated one from the Open Quantum Materials Database"}, "ground_state": {"method": "r²SCAN", "program": "dft", "energy_above_hull_meV_per_atom": 166, "magnetic_order": "antiferromagnetic"}, "notes_on_the_results": {"notes": ["By Löwdin's projections, O's p orbital along the axis of Vzz holds 1.69 electrons, and the two across it 1.71 each on average. These counts move charge from anions to cations, so they compare only between sites with like neighbours, and to about 0.03 electron. In our tests an imbalance of under 0.2 electron followed the gradient poorly.", "The remaining notes are on the crystal's structure and ground state.", "The crystal's relaxation began in space group Cmcm with 8 atoms in the primitive cell, and didn't keep that symmetry.", "Without a U, the gap in r²SCAN of a compound with moments on an open d shell can be several times too narrow."]}, "run_times": {"this_property": ["r²SCAN single point with electric field gradients (16 atoms, 150 k-points, spin-polarised): 26 s on 16 vCPUs (AMD EPYC).", "r²SCAN single point (16 atoms, 150 k-points, spin-polarised): 27 s on 16 vCPUs (AMD EPYC).", "Together these used 14 vCPU-minutes."]}}